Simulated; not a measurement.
{"formula": "Na2ZnNiF6", "space_group": "P2_1/c", "property": "magnetic ordering temperature, exchange couplings and magnons", "method": {"name": "r²SCAN+U (U = 2.4 eV on Ni) fit to collinear orders' energies, with a classical Monte Carlo", "program": "The DFT code and UppASD 6.0.2", "known_error": "On oxides and fluorides with a U it was mostly too low, and came within a quarter of the measured ordering temperature for 7 of 9 in our first test but only 1 of 11 in a second, where it gave 0.1 to 2 times the measured one, and it was far too high for a ferromagnetic iodide."}, "notes": ["These values belong to the calculated collinear order, which may well not be the real one, and another order would have others.", "The couplings are from the energies of collinear orders, with the relaxed crystal held. 18 runs were made, in cells of up to 40 atoms. The k-meshes have 18 to 36 points.", "The model leaves out anisotropy, which can hold a collinear order against a small gain.", "The Curie–Weiss temperature is much rougher than an ordering temperature, and can have the wrong sign where couplings compete.", "A coupling's neighbours are the number of such pairs that an atom of its first site has, on average.", "With the same couplings, quantum spins S would have mean-field and Curie–Weiss temperatures (S + 1)/S times as large as these classical ones.", "With a U the couplings and magnons may still be too strong. Classical spins order too low, which can hide that in the temperature.", "The remaining notes are on the crystal's structure and ground state.", "In our tests on five chlorides and bromides, the gap in r²SCAN with a U was up to 1.5 eV too narrow. We have tested no fluoride, whose gap may be several eV too narrow.", "r²SCAN+U can choose the wrong magnetic order, or give one to a crystal that really has none."], "caution": "Some of these results are doubtful; see the notes after them.", "structure": {"cell": {"a": 5.346, "b": 5.561, "c": 9.355, "beta": 124.76}, "sites": [["Na", "4e", 0.2679, 0.0614, 0.7501], ["Zn", "2a", 0, 0, 0], ["Ni", "2d", 0.5, 0, 0.5], ["F", "4e", 0.1442, 0.0374, 0.2513], ["F", "4e", 0.2524, 0.6989, 0.0555], ["F", "4e", 0.3616, 0.201, 0.056]], "relaxed_in": "r²SCAN+U (U = 2.4 eV on Ni)", "starting_structure": "a calculated one from the Alexandria database"}, "values": {"neel_temperature_K": null, "mean_field_temperature_K": null, "curie_weiss_temperature_K": -5.9, "model_keeps_the_order": false, "magnon_bandwidth_meV": null, "mean_spins_with_what_they_induce_μB": {"Ni": 2.0}, "chief_couplings": [{"pair": "Ni–Ni", "distance_Å": 5.35, "neighbours": 2, "spins": "parallel", "J_meV": -0.09}, {"pair": "Ni–Ni", "distance_Å": 5.44, "neighbours": 4, "spins": "opposed", "J_meV": -0.13}, {"pair": "Ni–Ni", "distance_Å": 5.44, "neighbours": 4, "spins": "opposed", "J_meV": -0.11}, {"pair": "Ni–Ni", "distance_Å": 5.56, "neighbours": 2, "spins": "parallel", "J_meV": -0.19}, {"pair": "Ni–Ni", "distance_Å": 7.69, "neighbours": 2, "spins": "parallel", "J_meV": 0.0}, {"pair": "Ni–Ni", "distance_Å": 7.71, "neighbours": 2, "spins": "parallel", "J_meV": 0.01}]}, "ground_state": {"method": "r²SCAN+U", "program": "dft", "energy_above_hull_meV_per_atom": 2, "magnetic_order": "antiferromagnetic"}, "notes_on_the_results": {"notes": ["They are fitted to E = −Σ J e·e over pairs of unit vectors, so a positive J favours parallel spins. There are 7 couplings, out to 9.4 Å, which take in those of longer bonds. Of the couplings, 1 is too small to tell from none, and taken as none. The fit has no separate term for 4 bonds within that reach, the shortest at 7.71 Å, so their couplings are either missing or taken in by others. The fit misses the energies by 0.00 meV per spin, where those energies span 1.1 meV per spin. One of the orders lies 0.08 meV per spin below the calculated order.", "All of one atom's couplings add up to: Ni +0.44 meV. In such a sum each counts as positive where it favours this order. In the model, parallel spins lie 0.98 meV per spin above this order, with the structure held.", "Cooled in UppASD, the model ends in another collinear order, 0.08 meV per spin below this order. That gain is 25.9% of the cooled state's energy. In that state the Ni–Ni pairs at 5.44 Å that are opposed in this order have a mean cosine of 0.00, and the Ni–Ni pairs at 5.56 Å that are parallel in this order have a mean cosine of −1.00.", "In a classical Monte Carlo (UppASD) the cooled state orders at 0.94 K, against 2.3 K in mean field. Since that state isn't the collinear order that was calculated, neither of its temperatures is given as a value. In one direction the order has next to no stiffness, so the Monte Carlo's figure depends much on the shape of the sample that was simulated, and isn't given as a value."]}, "run_times": {"this_property": ["r²SCAN+U single point, 17 runs (spin-polarised): from 10 s (20 atoms, 36 k-points) to 31 s (40 atoms, 24 k-points) on 16 vCPUs (Intel Xeon), summing to 5.2 min.", "r²SCAN+U single point (20 atoms, 36 k-points, spin-polarised): 23 s on 4 vCPUs (Intel Xeon).", "UppASD, classical Heisenberg Monte Carlo temperature scan with the model's ground state (2 spins and 16 couplings per cell, supercells of some thousands of spins): 28 s on 16 vCPUs (AMD EPYC).", "Together these used 93 vCPU-minutes."]}}